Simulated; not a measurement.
{"formula": "Zr3Cu5", "space_group": "P4/mmm", "property": "magnetic moments under pressure", "method": {"name": "r²SCAN, from cells of slightly less and more volume with the shape and atoms relaxed, at 0 K", "program": "dft", "known_error": "In our tests of r²SCAN on three strongly magnetic metals, the net moment's fall with pressure was within 12% of the measured one in two of them, but three times too small in YFe₂, and in 29 crystals whose d ln m/d ln V was 1 or more, another meta-GGA found no magnetic order in half, and typically differed by a factor of two in the rest."}, "caution": "The crystal's structure or ground state is in some doubt; see the notes after the results.", "values": {"log_moment_slope_with_log_volume": 0.85, "hydrostatic_bulk_modulus_GPa": 133}, "structure": {"cell": {"a": 3.269, "c": 11.817}, "sites": [["Zr", "1a", 0, 0, 0], ["Zr", "2h", 0.5, 0.5, 0.363], ["Cu", "1b", 0, 0, 0.5], ["Cu", "2g", 0, 0, 0.2305], ["Cu", "2h", 0.5, 0.5, 0.1306]], "relaxed_in": "r²SCAN", "starting_structure": "a calculated one from the Alexandria database"}, "ground_state": {"method": "r²SCAN", "program": "dft", "energy_above_hull_meV_per_atom": 61, "magnetic_order": "antiferromagnetic", "kind_of_order_is_decided_in_this_method": false}, "notes_on_the_results": {"notes": ["With 2% less and more volume (steps of 0.02 in ln V), and the shape and atoms relaxed, in the same magnetic order, the pressure changes by +2.78 and −2.55 GPa, which is a bulk modulus of 133 GPa. Each 1% of volume changes a by 0.36% and c by 0.28%.", "The integral of the spin density's size, which is 0.18 μB per atom, changes by −1.70% when squeezed and by +1.72% when stretched, so d ln m/d ln V is 0.85.", "The remaining notes are on the crystal's structure and ground state.", "The magnetic order is undecided, since the lowest states are too close to rank with confidence. DFT often gives a metal weak moments that the real one lacks, so this one's may not be real."]}, "run_times": {"this_property": ["r²SCAN relaxation in a fixed cell, 5 runs (16 atoms, 484 k-points, spin-polarised): from 79 s (1 step) to 1.7 min (3 steps) on 16 vCPUs (Intel Xeon), summing to 7.5 min."]}}